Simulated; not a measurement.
{"formula": "Sc3HfZn2", "space_group": "P4/mmm", "property": "plasma frequency and Fermi velocity", "method": {"name": "r²SCAN", "program": "The DFT code and BoltzTraP2 26.3.1", "known_error": "In our tests on 28 metals, its plasma frequencies missed the measured ones by 13% in the median and were mostly too high, most of all in the magnets Fe and FeSn, at 1.7 and 2.6 times the measured."}, "notes": ["BoltzTraP2 interpolated the bands from 2610 irreducible k-points. The sums over the Fermi surface are at 300 K, without spin–orbit coupling. The plasma frequency is Drude's, unscreened. All electrons are taken to have one mean free path λ, which isn't calculated. Correlations that make electrons heavier are left out."], "values": {"plasma_frequency_eV": 3.28, "rms_fermi_velocity_1e5_m_per_s": 3.23, "resistivity_times_mean_free_path_1e-16_ohm_m2": 15.8, "lowest_plasma_frequency_eV": 2.14, "highest_plasma_frequency_eV": 3.72, "resistivity_times_mean_free_path_along_best_axis_1e-16_ohm_m2": 12.7, "resistivity_times_mean_free_path_along_worst_axis_1e-16_ohm_m2": 31.6}, "structure": {"cell": {"a": 3.241, "c": 11.495}, "sites": [["Sc", "1a", 0, 0, 0], ["Sc", "2g", 0, 0, 0.3056], ["Hf", "1d", 0.5, 0.5, 0.5], ["Zn", "2h", 0.5, 0.5, 0.1497]], "relaxed_in": "r²SCAN", "starting_structure": "a calculated one from the Alexandria database"}, "ground_state": {"method": "r²SCAN", "program": "dft", "energy_above_hull_meV_per_atom": 44, "magnetic_order": "none"}, "notes_on_the_results": {"notes": ["The plasma frequency is 3.72 eV in the ab plane and 2.14 along c, with a root mean square of 3.28. On their own k-mesh, these sums have 0.79 states per eV and atom at the Fermi level.", "The resistivity times λ is 12.7 × 10⁻¹⁶ Ω m² in the ab plane and 31.6 along c, with a harmonic mean of 15.8."]}, "run_times": {"this_property": ["r²SCAN single point with band energies, 2 runs (6 atoms, 392 k-points): 13 s (bands at 72 k-points) and 18 s (bands at 164 k-points) on 4 vCPUs (AMD EPYC).", "r²SCAN single point with band energies, 7 runs (6 atoms, 392 k-points): from 9 s (bands at 424 k-points) to 28 s (bands at 2,610 k-points) on 16 vCPUs (AMD EPYC), summing to 94 s.", "BoltzTraP2, band interpolation and Boltzmann transport, 5 runs (6 atoms): from 3 s (6 bands, 72 irreducible k-points) to 53 s (7 bands, 2,610 irreducible k-points) on 4 vCPUs (AMD EPYC), summing to 74 s.", "Together these used 32 vCPU-minutes."]}}